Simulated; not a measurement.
{"formula": "Cs2TeS", "space_group": "Pnma", "property": "Bader charges", "method": {"name": "r²SCAN+rVV10, with Bader's analysis of the density", "program": "our DFT code", "known_error": "In our tests on over 100 crystals, our DFT code's and VASP's mean charges of an element differed by 0.01 e in the median, and by about 0.3 e at most, in perchlorates, where our DFT code's match a calculation with all the electrons."}, "notes": ["A Bader charge is not an oxidation state: in a salt it's usually smaller, and in an alloy it also counts how the atoms share the space.", "Our own script averages the atoms' charges, and gives any maximum of the density on a bond between two like atoms of a non-metal or metalloid to those atoms.", "The values leave out spin–orbit coupling.", "The remaining notes are on the crystal's structure and ground state.", "The gap in r²SCAN+rVV10 is typically 20 to 30% too narrow, by our tests."], "values": {"mean_charges_e": {"Cs": 0.76, "Te": -0.47, "S": -1.04}, "mean_basin_volumes_Å3": {"Cs": 38.7, "Te": 49.0, "S": 32.7}}, "structure": {"cell": {"a": 9.411, "b": 10.055, "c": 6.801}, "sites": [["Cs", "8d", 0.1172, 0.0536, 0.2321], ["Te", "4c", 0.1391, 0.25, 0.719], ["S", "4c", 0.3564, 0.25, 0.5015]], "relaxed_in": "r²SCAN+rVV10", "starting_structure": "a calculated one from the Alexandria database"}, "ground_state": {"method": "r²SCAN+rVV10", "program": "our DFT code", "energy_above_hull_meV_per_atom": 0, "magnetic_order": "none"}, "run_times": {"this_property": ["Our DFT code, r²SCAN+rVV10 single point with Bader charges (16 atoms, 72 k-points): 17 s on 16 vCPUs (Intel Xeon)."]}}